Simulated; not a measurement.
{"formula": "AgAlTe2", "space_group": "I-42d", "property": "relaxed structure and ground state", "method": {"name": "vdW-DF3-opt2", "program": "VASP 6.6.1", "in_general": "The crystal is relaxed with density functional theory in VASP, a plane-wave PAW code, using vdW-DF3-opt2, a nonlocal van der Waals functional, with spin. DFT starts from a learned potential's guess (PET-MAD or PET-OMat) where that lies near the starting structure, and from the starting structure too where the guess goes far. A few collinear magnetic orders are tried wherever a moment survives, and the relaxation keeps the starting symmetry unless such an order lowers it. All this is at 0 K, for perfectly ordered crystals, without zero-point energy, spin–orbit coupling or a Hubbard U. VASP gives the energies, forces and stresses, and our own optimiser moves the atoms and the cell, with the stress corrected for the finite cutoff.", "caveats": ["Spin–orbit coupling, which is left out, may narrow this gap. In our tests on 257 tellurides, pooled over methods from PBE and r²SCAN to hybrids and G₀W₀, it took 0.2 eV off the gap in the median, and up to 0.6."]}, "values": {"volume_Å3_per_atom": 30.57, "density_g_per_cm3": 5.3, "formation_energy_eV_per_atom": -0.307, "band_gap_eV": 1.03, "least_direct_gap_eV": 1.03, "magnetic_order": "none"}, "structure": {"cell": {"a": 6.353, "c": 12.119}, "sites": [["Ag", "4a", 0, 0, 0], ["Al", "4b", 0, 0, 0.5], ["Te", "8d", 0.2679, 0.25, 0.125]], "relaxed_in": "vdW-DF3-opt2", "starting_structure": "a measured one from the Crystallography Open Database", "before_relaxation": {"space_group": "I-42d", "cell": {"a": 6.296, "c": 11.83}, "sites": [["Ag", "4a", 0, 0, 0], ["Al", "4b", 0, 0, 0.5], ["Te", "8d", 0.26, 0.25, 0.125]]}}, "measured": ["Measured at an unlisted temperature: a = 6.296 Å and c = 11.830 Å (Hahn et al., Zeitschrift für anorganische und allgemeine Chemie, 1953; COD 1509169). The relaxed volume is 4.3% larger. In the measured cell, the relaxed fractional coordinates put every atom within 0.05 Å of its measured place."], "notes_on_the_results": {"notes": ["Relaxed AgAlTe₂: space group I-42d, 8 atoms in the primitive cell, 30.57 Å³ per atom, 5.30 g/cm³", "Neighbours: Ag has 4 Te at 2.78 Å [AgTe₄ tetrahedron, angles 107 to 114°]. Al has 4 Te at 2.64 Å [AlTe₄ tetrahedron]. Te has 2 Al at 2.64 Å and 2 Ag at 2.78 Å.", "Formation energy: −0.307 eV per atom, from fcc Ag (space group Fm-3m), fcc Al (space group Fm-3m) and trigonal Te (space group P3_121).", "Magnetism: no moments survive from a start with parallel spins.", "Band gap (vdW-DF3-opt2): 1.03 eV, direct, at Γ. Spin–orbit coupling, which is left out, may narrow this gap. In our tests on 257 tellurides, pooled over methods from PBE and r²SCAN to hybrids and G₀W₀, it took 0.2 eV off the gap in the median, and up to 0.6."]}, "run_times": {"this_calculation": ["VASP, vdW-DF3-opt2 single point, 2 runs (8 atoms): 37 s (16 k-points, spin-polarised, light settings) and 57 s (75 k-points) on 16 vCPUs.", "The learned potential PET-OMat, finite-difference Hessian to precondition DFT's relaxation (8 atoms): 10 s on 4 vCPUs (AMD EPYC).", "VASP, vdW-DF3-opt2 relaxation (8 atoms, 36 k-points, 3 steps): 92 s on 16 vCPUs (Intel Xeon).", "VASP, vdW-DF3-opt2 single point with band energies (8 atoms, 36 k-points, bands at 52 k-points): 51 s on 16 vCPUs (AMD EPYC).", "Together these used 64 vCPU-minutes."]}}